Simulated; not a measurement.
{"material": "amorphous Fe₆₆Si₂₀B₁₄", "nominal_atomic_percent": {"B": 14.0, "Fe": 66.0, "Si": 20.0}, "how_its_cells_were_made": "The learned potential PET-OMat-S 1.0 cooled 4 melts of about 100 atoms (starting temperature 2400 to 2600 K) at 65 to 71 K/ps, with its pressure corrected to DFT's, to 45% of their starting temperature, and then to 300 K in a few ps. VASP, in r²SCAN at one k-point, with collinear spin from a ferromagnetic start, then relaxed each glass's atoms and volume at 0 K. So fast a quench leaves more disorder than a real glass has, and the composition may really crystallise or unmix.", "cell": "Number 3 of 4. One cell's values scatter about the glass's.", "atoms_in_the_cell": {"B": 14, "Fe": 66, "Si": 20}, "structure": {"method": "A learned potential's quench, relaxed in r²SCAN by VASP.", "cubic_cell_side_angstrom": 10.292, "positions_angstrom": {"B": [[1.13, 8.45, 2.93], [9.97, 3.79, 8.64], [7.9, 3.38, 5.45], [8.73, 6.79, 8.67], [9.03, 8.51, 8.16], [8.22, 6.24, 6.89], [9.36, 8.94, 4.85], [9.26, 2.93, 2.03], [3.72, 4.87, 8.62], [8.94, 6.58, 0.26], [7.82, 9.84, 1.67], [2.54, 1.64, 8.11], [9.48, 1.05, 7.03], [3.98, 8.44, 2.42]], "Fe": [[4.47, 7.04, 0.93], [2.09, 6.1, 8.15], [2.53, 7.04, 3.0], [8.85, 1.05, 0.68], [6.61, 0.35, 10.29], [7.65, 3.52, 3.44], [10.1, 5.45, 7.56], [2.56, 10.05, 2.99], [2.59, 4.1, 4.09], [5.9, 9.53, 5.62], [9.8, 9.53, 2.52], [4.06, 1.23, 4.49], [4.85, 6.55, 8.35], [2.02, 8.76, 1.04], [0.63, 1.37, 2.09], [3.81, 5.0, 2.16], [0.32, 5.36, 9.99], [6.59, 5.27, 5.59], [6.12, 8.68, 1.53], [9.7, 0.75, 4.92], [7.61, 9.48, 3.77], [6.52, 5.48, 1.59], [8.56, 8.66, 0.01], [2.84, 4.17, 0.09], [9.89, 7.26, 3.86], [1.77, 6.48, 5.37], [7.07, 7.86, 7.71], [1.2, 9.14, 4.89], [8.22, 4.75, 9.71], [3.74, 5.0, 6.56], [3.5, 2.19, 2.35], [7.84, 4.23, 7.42], [3.16, 8.06, 9.3], [4.43, 8.87, 7.42], [0.49, 7.73, 9.17], [9.94, 7.53, 6.41], [6.69, 1.52, 4.61], [1.73, 3.62, 8.27], [7.41, 3.0, 0.89], [3.62, 8.46, 4.78], [2.07, 10.0, 8.7], [0.41, 1.6, 8.73], [5.07, 1.31, 6.73], [2.36, 1.7, 0.12], [8.1, 7.54, 2.06], [8.58, 0.15, 8.7], [5.0, 3.44, 4.59], [9.2, 5.16, 5.25], [1.21, 1.45, 6.43], [8.23, 9.67, 6.4], [7.55, 1.77, 6.78], [6.86, 6.75, 9.94], [10.08, 3.09, 4.06], [9.71, 3.02, 6.66], [6.29, 1.15, 2.21], [6.32, 2.45, 8.89], [10.29, 3.11, 0.29], [4.32, 0.49, 8.96], [0.24, 9.64, 7.29], [4.14, 10.04, 0.97], [9.18, 5.02, 1.9], [0.25, 7.13, 1.51], [5.66, 7.41, 3.59], [7.68, 7.52, 5.22], [4.08, 2.93, 8.62], [3.18, 2.7, 6.22]], "Si": [[4.07, 5.86, 4.43], [4.84, 2.04, 0.41], [6.42, 10.23, 7.92], [0.72, 5.32, 3.44], [1.77, 1.76, 4.15], [7.67, 5.87, 3.58], [5.64, 3.55, 6.89], [0.33, 10.03, 10.29], [5.58, 3.47, 2.36], [5.31, 7.23, 6.06], [3.04, 0.07, 6.4], [5.44, 8.6, 9.58], [8.52, 1.29, 2.98], [8.53, 2.43, 9.03], [5.15, 9.83, 3.38], [1.27, 4.25, 5.99], [5.6, 4.65, 9.78], [1.56, 3.55, 1.96], [2.24, 6.4, 0.51], [2.13, 8.15, 7.03]]}}, "density": {"method": "The volume that VASP's r²SCAN gave after the learned potential's quench.", "known_error": "Against 31 measured amorphous metals it was 3% high on average, and its root-mean-square error in a change was 9%.", "g_per_cm3": 6.7}}